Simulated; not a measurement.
{"formula": "ZrW2O8", "space_group": "P2_13", "property": "point defect", "of": {"defect": "interstitial H"}, "method": {"name": "HSE06 supercell at one k-point, with the atoms held where r²SCAN left them after a search in PBEsol, and corrected for its size", "program": "VASP 6.6.1, with our DFT code for the band gap and the permittivities, and pydefect 0.10.1 for the correction"}, "notes": ["Charges from +1 to −1 were calculated, in a supercell of 88 atoms whose images lie 13.0 Å apart. There, at one mean-value k-point, away from Γ, VASP relaxed eleven defect structures with PBEsol, and then, with r²SCAN, the best at each charge that the defect held. A relaxation stops, often at its first step in the second functional, once it is predicted to gain under 4 meV more in the first or 8 meV in the second, and that gain is counted. One that runs out of steps may have up to 50 meV left. The size correction (after Kumagai and Oba) uses a static permittivity of 11.5.", "Only its likeliest places were calculated, so a lower one may have been missed. Only the nearest neighbours are listed, so longer bonds may be left out.", "In such a compound of W, HSE06's gap may be too wide as well as too narrow, and the levels' depths err with it.", "The remaining notes are on the crystal's structure and ground state.", "In a wide-gap oxide of Ti, V, Nb, Ta, Mo or W, the gap in r²SCAN is typically 0 to 15% below the measured edge of absorption, by our tests."], "caution": "The crystal's structure or ground state is in some doubt; see the notes after the results.", "values": {"host_band_gap_eV": 5.18, "stable_charges": [1, 0, -1], "transition_levels": [{"charges": "+1/0", "above_valence_band_eV": 4.02, "below_conduction_band_eV": 1.16}, {"charges": "0/-1", "above_valence_band_eV": 4.63, "below_conduction_band_eV": 0.56}]}, "structure": {"cell": {"a": 9.21}, "sites": [["Zr", "4a", 0.2516, 0.2516, 0.2516], ["W", "4a", 0.5914, 0.5914, 0.5914], ["W", "4a", 0.8497, 0.8497, 0.8497], ["O", "4a", 0.484, 0.484, 0.484], ["O", "4a", 0.7409, 0.7409, 0.7409], ["O", "12b", 0.036, 0.8064, 0.8166], ["O", "12b", 0.0442, 0.3036, 0.188]], "relaxed_in": "r²SCAN", "starting_structure": "a measured one from the Crystallography Open Database"}, "ground_state": {"method": "r²SCAN", "program": "our DFT code", "energy_above_hull_meV_per_atom": 47, "magnetic_order": "none"}, "notes_on_the_results": {"notes": ["VASP then ran HSE06 on three of the defect's structures and on the perfect cell, with the atoms held. Those are the states that were stable in r²SCAN or might become so, and the hybrid hasn't tested any other charge. The valence-band top is the perfect cell's highest level, moved by r²SCAN's step from its k-point to the true top, and the gap of 5.2 eV is HSE06's by our DFT code. These values leave out spin–orbit coupling, which narrows the ground state's gap by 0.04 eV.", "As the Fermi level rises through the gap, the defect's charge goes from +1 to 0, then −1. (+1/0) lies 4.02 eV above the valence-band top and 1.16 eV below the conduction-band bottom. (0/−1) lies 4.63 eV above the valence-band top and 0.56 eV below the conduction-band bottom.", "Counting from the valence-band top, the study from r²SCAN's energies, in the same gap, has (+1/0) at 4.10 eV; (0/−1) at 4.24 eV.", "At a charge of +1, it has 1 O at 0.98 Å. At a charge of 0, with one unpaired electron and 75% of the atoms' spin on one W, it has 1 O at 0.97 Å. At a charge of −1, it has 1 W at 1.72 Å, and one O atom has moved 1.0 Å off its site.", "The remaining notes are on the crystal's structure and ground state.", "Another structure of this formula, one built by analogy with a form of ZrMo₂O₈, in space group C2/m, lies 5 meV per atom below the crystal."], "on_the_method": {"known_error": "This sort of defect wasn't checked systematically, but donors' levels deeper than 0.1 eV were 0.3 eV from measured ones on average, and anion vacancies' 0.5 eV."}}, "run_times": {"this_property": ["Our DFT code, HSE06 single point with band energies (44 atoms, 2×2×2 k-mesh, bands at 1 k-point): 3.4 min on 16 vCPUs (AMD EPYC).", "Our DFT code, r²SCAN single point with band energies (44 atoms, 32 k-points, bands at 4 k-points): 14 s on 16 vCPUs (AMD EPYC).", "Our DFT code, r²SCAN DFPT Γ-point phonons, permittivity and Born charges with their ground state (44 atoms, 3×3×3 k-mesh, further k-points of its own for the field's response): 4.0 min on 16 vCPUs (AMD EPYC).", "pydefect, finite-size charge corrections, 13 runs: 2 to 3 s each on 4 vCPUs, summing to 28 s.", "Its runs, timed or not, include those on the perfect crystal, and the semilocal search for the defect's structures."]}}